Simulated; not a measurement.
{"formula": "Au5ZnAl2", "space_group": "C2/c", "property": "Mössbauer parameters", "of": {"nucleus": "197Au"}, "method": {"name": "r²SCAN", "program": "dft", "known_error": "Those of linear gold(I) were 11 to 38% too small, and those of square-planar gold(III) up to 1.9 mm/s off, most of all where the measured one is near zero."}, "notes": ["Spin–orbit coupling is left out, which can move the gradients at and beside Au. In our tests it moved some heavy elements' by next to nothing, and Bi's in Bi₂Se₃ by over half.", "Where the asymmetry is near 1, the signs and Vzz's axis say little.", "The line was fitted to shifts from −1.47 to +2.45 mm/s, so one outside that range may be further off."], "caution": "Some of these results are doubtful; see the notes after them.", "structure": {"cell": {"a": 12.598, "b": 5.18, "c": 8.817, "beta": 101}, "sites": [["Au", "4e", 0, 0.5675, 0.25], ["Au", "8f", 0.0718, 0.0592, 0.1321], ["Au", "8f", 0.2093, 0.4254, 0.6933], ["Zn", "4c", 0.25, 0.25, 0], ["Al", "8f", 0.1299, 0.2501, 0.4241]], "relaxed_in": "r²SCAN", "starting_structure": "a calculated one from the Alexandria database"}, "values": {"sites": {"Au1": {"isomer_shift_mm_per_s": null, "quadrupole_splitting_mm_per_s": 3.18, "Vzz_1e21_V_per_m2": 27.1, "asymmetry": 0.82, "Vzz_axis": "at 50° to its shortest bond (to Al)"}, "Au2": {"isomer_shift_mm_per_s": null, "quadrupole_splitting_mm_per_s": -1.29, "Vzz_1e21_V_per_m2": -11.3, "asymmetry": 0.72, "Vzz_axis": "at 71° to its shortest bond (to Al)"}, "Au3": {"isomer_shift_mm_per_s": null, "quadrupole_splitting_mm_per_s": -0.98, "Vzz_1e21_V_per_m2": -8.96, "asymmetry": 0.45, "Vzz_axis": "at 44° to its shortest bond (to Zn)"}}}, "ground_state": {"method": "r²SCAN", "program": "dft", "energy_above_hull_meV_per_atom": 91, "magnetic_order": "none"}, "notes_on_the_results": {"notes": ["The parameters are for atoms at rest. Velocities are for the γ ray of 77.3 keV. The splitting has the sign of eQVzz, for the ground level's tabulated quadrupole moment Q of +547 mb (Stone, IAEA, INDC(NDS)-0833, 2021). A site's number counts its element's sites in the structure's order.", "At Au1 the isomer shift comes out as +2.14 mm/s.", "At Au2 the isomer shift comes out as +1.52 mm/s.", "At Au2, a coarser mesh of k-points changes the quadrupole splitting by 0.06 mm/s.", "At Au3 the isomer shift comes out as +2.65 mm/s.", "At Au3, a coarser mesh of k-points changes the quadrupole splitting by 0.05 mm/s.", "By Löwdin's projections in the DFT code, Au1's d orbitals hold 9.71 electrons, and dxy + dx²−y² − (dxz + dyz)/2 − dz² is −0.01, with z along the axis of Vzz; Au2's d orbitals hold 9.69 electrons, and dxy + dx²−y² − (dxz + dyz)/2 − dz² is +0.04, with z along the axis of Vzz; Au3's d orbitals hold 9.67 electrons, and dxy + dx²−y² − (dxz + dyz)/2 − dz² is +0.02, with z along the axis of Vzz. These counts move charge from anions to cations, so they compare only between sites with like neighbours, and to about 0.03 electron. A positive imbalance makes Vzz more positive, but uneven p orbitals, which aren't counted, often outweigh it.", "The isomer shift is against a source in Pt, from the density at the nucleus by a straight line that is fitted to the measured shifts of 12 sites. It misses those by nearly a fifth of their range, so the shift isn't given as a value."]}, "run_times": {"this_property": ["r²SCAN single point with electric field gradients (16 atoms, 750 k-points): 1.8 min on 16 vCPUs (Intel Xeon).", "r²SCAN single point with electric field gradients on a coarser k-mesh as a check (16 atoms, 360 k-points): 3.3 min on 4 vCPUs (Intel Xeon).", "r²SCAN single point (16 atoms, 360 k-points): 37 s on 16 vCPUs (Intel Xeon).", "Together these used 51 vCPU-minutes."]}}